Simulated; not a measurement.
{"series": "On GaF₃(01-12) with one added GaF₃ unit, one Ga atom takes one I after another", "what_changes": "their number", "about": "These values are gathered from the members' own records, and the series may have further members that aren't given here. A pair of members is compared in the methods that have both. The methods disagree on it if two put it in opposite orders, each by more than any stated margin, and it's otherwise too close to tell if one is within that margin. Signs are counted likewise. A percentage is null where the mean size is within the margin. Agreement between methods doesn't show that they're right.", "quantities": [{"quantity": "the energy to take up the last ligand from its acid, in eV", "methods_and_checks": ["A model of a step in thermal atomic layer etching. Materials and reagents are varied systematically, so this pair needn't be a known or workable etch. Each value is the energy of its equation's right side less the left, so a large positive one is a very unfavourable step. What isn't in square brackets is a gas. Each gas is the one written molecule, though some would condense or form dimers, as those of Al and Ga do strongly. Plane-wave PAW DFT, with no zero-point terms. Learned potentials proposed the structures, r²SCAN+rVV10 converged them, and any other method is a single point on those. RPBE has no dispersion term, so can put a state that dispersion binds, as it does a large adsorbed molecule, far too high. This sort missed our check against the temperatures at which chlorosilanes and TiCl₄ begin to etch fluoride powders, which tests only an order. Over 17 cases, the energy of an atom's whole removal from one flat face in r²SCAN+rVV10 put 28 of 38 like pairs (74%) in the measured order, where the mark was 75% and chance gives 50%. Those cases rest on seven slabs, and no other ligand or sort of surface was tested. With two or more ligands on the atom, one search alone can miss a far lower form. "], "members": [{"member": "1", "note": "[surface] + HI → [Ga with 1 I] + HF.", "r²SCAN+rVV10": -0.48, "HSE06-D3(BJ)": -0.65, "RPBE": -0.53, "ωB97M-V": -0.54}, {"member": "2", "note": "[Ga with 1 I] + HI → [Ga with 2 I] + HF.", "r²SCAN+rVV10": -0.33, "HSE06-D3(BJ)": -0.57, "rev-vdW-DF2": -0.46, "RPBE": -0.25, "ωB97M-V": -0.35}, {"member": "3", "note": "[Ga with 2 I] + HI → [Ga with 3 I] + HF. With 3 I, the Ga atom has moved 3.3 Å from its site. By a learned potential, the surface with 3 I on its Ga atom and 3 F fewer is metastable by about 0.3 eV.", "r²SCAN+rVV10": -0.12, "HSE06-D3(BJ)": -0.37, "rev-vdW-DF2": -0.23, "RPBE": -0.06, "ωB97M-V": -0.1}]}, {"quantity": "the energy for the atom to leave with its ligands, in eV", "methods_and_checks": ["A model of a step in thermal atomic layer etching. Materials and reagents are varied systematically, so this pair needn't be a known or workable etch. Each value is the energy of its equation's right side less the left, so a large positive one is a very unfavourable step. What isn't in square brackets is a gas. Each gas is the one written molecule, though some would condense or form dimers, as those of Al and Ga do strongly. Plane-wave PAW DFT, with no zero-point terms. Learned potentials proposed the structures, r²SCAN+rVV10 converged them, and any other method is a single point on those. RPBE has no dispersion term, so can put a state that dispersion binds, as it does a large adsorbed molecule, far too high. This sort missed our check against the temperatures at which chlorosilanes and TiCl₄ begin to etch fluoride powders, which tests only an order. Over 17 cases, the energy of an atom's whole removal from one flat face in r²SCAN+rVV10 put 28 of 38 like pairs (74%) in the measured order, where the mark was 75% and chance gives 50%. Those cases rest on seven slabs, and no other ligand or sort of surface was tested. With two or more ligands on the atom, one search alone can miss a far lower form. "], "members": [{"member": "1", "note": "[Ga with 1 I] → [vacancy] + GaF₂I.", "r²SCAN+rVV10": 2.83, "HSE06-D3(BJ)": 2.42, "rev-vdW-DF2": 2.07, "RPBE": 0.84, "ωB97M-V": 2.7}, {"member": "2", "note": "[Ga with 2 I] → [vacancy] + GaFI₂.", "r²SCAN+rVV10": 2.6, "HSE06-D3(BJ)": 2.32, "rev-vdW-DF2": 1.97, "RPBE": 0.54, "ωB97M-V": 2.49}, {"member": "3", "note": "[Ga with 3 I] → [vacancy] + GaI₃. With 3 I, the Ga atom has moved 3.3 Å from its site. By a learned potential, the surface with 3 I on its Ga atom and 3 F fewer is metastable by about 0.3 eV.", "r²SCAN+rVV10": 2.2, "HSE06-D3(BJ)": 2.03, "rev-vdW-DF2": 1.69, "ωB97M-V": 2.07}]}, {"quantity": "the energy of the whole removal from this site, in eV", "methods_and_checks": ["A model of a step in thermal atomic layer etching. Materials and reagents are varied systematically, so this pair needn't be a known or workable etch. Each value is the energy of its equation's right side less the left, so a large positive one is a very unfavourable step. What isn't in square brackets is a gas. Each gas is the one written molecule, though some would condense or form dimers, as those of Al and Ga do strongly. Plane-wave PAW DFT, with no zero-point terms. Learned potentials proposed the structures, r²SCAN+rVV10 converged them, and any other method is a single point on those. RPBE has no dispersion term, so can put a state that dispersion binds, as it does a large adsorbed molecule, far too high. This sort missed our check against the temperatures at which chlorosilanes and TiCl₄ begin to etch fluoride powders, which tests only an order. Over 17 cases, the energy of an atom's whole removal from one flat face in r²SCAN+rVV10 put 28 of 38 like pairs (74%) in the measured order, where the mark was 75% and chance gives 50%. Those cases rest on seven slabs, and no other ligand or sort of surface was tested. With two or more ligands on the atom, one search alone can miss a far lower form. "], "members": [{"member": "1", "note": "[surface] + HI → [vacancy] + GaF₂I + HF.", "r²SCAN+rVV10": 2.35, "HSE06-D3(BJ)": 1.77, "rev-vdW-DF2": 1.52, "RPBE": 0.31, "ωB97M-V": 2.16}, {"member": "2", "note": "[surface] + 2 HI → [vacancy] + GaFI₂ + 2 HF.", "r²SCAN+rVV10": 1.79, "HSE06-D3(BJ)": 1.1, "rev-vdW-DF2": 0.97, "RPBE": -0.24, "ωB97M-V": 1.6}, {"member": "3", "note": "[surface] + 3 HI → [vacancy] + GaI₃ + 3 HF.", "r²SCAN+rVV10": 1.27, "HSE06-D3(BJ)": 0.43, "rev-vdW-DF2": 0.46, "RPBE": -0.74, "ωB97M-V": 1.08}], "agreement": {"margin": 0.03, "all methods but RPBE": {"on_each_member's_sign": {"agree": 3, "disagree": 0}, "on_each_pair's_order": {"agree": 3, "disagree": 0}}, "all methods": {"on_each_member's_sign": {"agree": 1, "disagree": 2}, "on_each_pair's_order": {"agree": 3, "disagree": 0}}, "HSE06-D3(BJ) against r²SCAN+rVV10": {"on_each_member's_sign": {"agree": 3, "disagree": 0}, "on_each_pair's_order": {"agree": 3, "disagree": 0}, "mean_difference": -0.703, "mean_absolute_difference_as_percent_of_the_mean_size": 39.0, "mean_absolute_difference_in_changes_between_members_as_percent_of_their_mean_size": 24.1}, "rev-vdW-DF2 against r²SCAN+rVV10": {"on_each_member's_sign": {"agree": 3, "disagree": 0}, "on_each_pair's_order": {"agree": 3, "disagree": 0}, "mean_difference": -0.82, "mean_absolute_difference_as_percent_of_the_mean_size": 45.5, "mean_absolute_difference_in_changes_between_members_as_percent_of_their_mean_size": 1.9}, "ωB97M-V against r²SCAN+rVV10": {"on_each_member's_sign": {"agree": 3, "disagree": 0}, "on_each_pair's_order": {"agree": 3, "disagree": 0}, "mean_difference": -0.19, "mean_absolute_difference_as_percent_of_the_mean_size": 10.5, "mean_absolute_difference_in_changes_between_members_as_percent_of_their_mean_size": 0.0}, "RPBE against r²SCAN+rVV10": {"on_each_member's_sign": {"agree": 1, "disagree": 2}, "on_each_pair's_order": {"agree": 3, "disagree": 0}, "mean_difference": -2.03, "mean_absolute_difference_as_percent_of_the_mean_size": 112.4, "mean_absolute_difference_in_changes_between_members_as_percent_of_their_mean_size": 2.8}}}, {"quantity": "the energy of the whole removal from the bulk crystal, in eV", "methods_and_checks": ["A model of a step in thermal atomic layer etching. Materials and reagents are varied systematically, so this pair needn't be a known or workable etch. Each value is the energy of its equation's right side less the left, so a large positive one is a very unfavourable step. What isn't in square brackets is a gas. Each gas is the one written molecule, though some would condense or form dimers, as those of Al and Ga do strongly. Plane-wave PAW DFT, with no zero-point terms. Learned potentials proposed the structures, r²SCAN+rVV10 converged them, and any other method is a single point on those. RPBE has no dispersion term, so can put a state that dispersion binds, as it does a large adsorbed molecule, far too high. This sort missed our check against the temperatures at which chlorosilanes and TiCl₄ begin to etch fluoride powders, which tests only an order. Over 17 cases, the energy of an atom's whole removal from one flat face in r²SCAN+rVV10 put 28 of 38 like pairs (74%) in the measured order, where the mark was 75% and chance gives 50%. Those cases rest on seven slabs, and no other ligand or sort of surface was tested. With two or more ligands on the atom, one search alone can miss a far lower form. "], "members": [{"member": "1", "note": "[Ga's share of the crystal] + HI → GaF₂I + HF.", "r²SCAN+rVV10": 2.28, "HSE06-D3(BJ)": 1.81, "rev-vdW-DF2": 1.58, "RPBE": 0.5, "ωB97M-V": 2.11}, {"member": "2", "note": "[Ga's share of the crystal] + 2 HI → GaFI₂ + 2 HF.", "r²SCAN+rVV10": 1.72, "HSE06-D3(BJ)": 1.14, "rev-vdW-DF2": 1.03, "RPBE": -0.05, "ωB97M-V": 1.55}, {"member": "3", "note": "[Ga's share of the crystal] + 3 HI → GaI₃ + 3 HF.", "r²SCAN+rVV10": 1.2, "HSE06-D3(BJ)": 0.48, "rev-vdW-DF2": 0.52, "ωB97M-V": 1.03}]}, {"quantity": "the energy to take up the last ligand from another reagent, in eV", "methods_and_checks": ["A model of a step in thermal atomic layer etching. Materials and reagents are varied systematically, so this pair needn't be a known or workable etch. Each value is the energy of its equation's right side less the left, so a large positive one is a very unfavourable step. What isn't in square brackets is a gas. Each gas is the one written molecule, though some would condense or form dimers, as those of Al and Ga do strongly. Plane-wave PAW DFT, with no zero-point terms. Learned potentials proposed the structures, r²SCAN+rVV10 converged them, and any other method is a single point on those. RPBE has no dispersion term, so can put a state that dispersion binds, as it does a large adsorbed molecule, far too high. This sort missed our check against the temperatures at which chlorosilanes and TiCl₄ begin to etch fluoride powders, which tests only an order. Over 17 cases, the energy of an atom's whole removal from one flat face in r²SCAN+rVV10 put 28 of 38 like pairs (74%) in the measured order, where the mark was 75% and chance gives 50%. Those cases rest on seven slabs, and no other ligand or sort of surface was tested. With two or more ligands on the atom, one search alone can miss a far lower form. "], "members": [{"member": "1", "note": "[surface] + SiI₄ → [Ga with 1 I] + SiFI₃.", "r²SCAN+rVV10": -1.05, "HSE06-D3(BJ)": -1.03, "rev-vdW-DF2": -1.05, "RPBE": -1.02, "ωB97M-V": -1.12}, {"member": "2", "note": "[Ga with 1 I] + SiI₄ → [Ga with 2 I] + SiFI₃.", "r²SCAN+rVV10": -0.9, "HSE06-D3(BJ)": -0.95, "rev-vdW-DF2": -0.96, "RPBE": -0.73, "ωB97M-V": -0.92}, {"member": "3", "note": "[Ga with 2 I] + SiI₄ → [Ga with 3 I] + SiFI₃. With 3 I, the Ga atom has moved 3.3 Å from its site. By a learned potential, the surface with 3 I on its Ga atom and 3 F fewer is metastable by about 0.3 eV.", "r²SCAN+rVV10": -0.69, "HSE06-D3(BJ)": -0.74, "rev-vdW-DF2": -0.73, "ωB97M-V": -0.68}]}, {"quantity": "the energy of the whole removal from this site by that reagent, in eV", "methods_and_checks": ["A model of a step in thermal atomic layer etching. Materials and reagents are varied systematically, so this pair needn't be a known or workable etch. Each value is the energy of its equation's right side less the left, so a large positive one is a very unfavourable step. What isn't in square brackets is a gas. Each gas is the one written molecule, though some would condense or form dimers, as those of Al and Ga do strongly. Plane-wave PAW DFT, with no zero-point terms. Learned potentials proposed the structures, r²SCAN+rVV10 converged them, and any other method is a single point on those. RPBE has no dispersion term, so can put a state that dispersion binds, as it does a large adsorbed molecule, far too high. This sort missed our check against the temperatures at which chlorosilanes and TiCl₄ begin to etch fluoride powders, which tests only an order. Over 17 cases, the energy of an atom's whole removal from one flat face in r²SCAN+rVV10 put 28 of 38 like pairs (74%) in the measured order, where the mark was 75% and chance gives 50%. Those cases rest on seven slabs, and no other ligand or sort of surface was tested. With two or more ligands on the atom, one search alone can miss a far lower form. "], "members": [{"member": "1", "note": "[surface] + SiI₄ → [vacancy] + GaF₂I + SiFI₃.", "r²SCAN+rVV10": 1.78, "HSE06-D3(BJ)": 1.39, "rev-vdW-DF2": 1.02, "RPBE": -0.18, "ωB97M-V": 1.58}, {"member": "2", "note": "[surface] + 2 SiI₄ → [vacancy] + GaFI₂ + 2 SiFI₃.", "r²SCAN+rVV10": 0.65, "HSE06-D3(BJ)": 0.35, "rev-vdW-DF2": -0.03, "RPBE": -1.21, "ωB97M-V": 0.45}, {"member": "3", "note": "[surface] + 3 SiI₄ → [vacancy] + GaI₃ + 3 SiFI₃.", "r²SCAN+rVV10": -0.44, "HSE06-D3(BJ)": -0.69, "rev-vdW-DF2": -1.05, "RPBE": -2.19, "ωB97M-V": -0.64}], "agreement": {"margin": 0.03, "all methods but RPBE": {"on_each_member's_sign": {"agree": 2, "disagree": 0, "too_close_to_tell": 1}, "on_each_pair's_order": {"agree": 3, "disagree": 0}}, "all methods": {"on_each_member's_sign": {"agree": 1, "disagree": 2}, "on_each_pair's_order": {"agree": 3, "disagree": 0}}, "HSE06-D3(BJ) against r²SCAN+rVV10": {"on_each_member's_sign": {"agree": 3, "disagree": 0}, "on_each_pair's_order": {"agree": 3, "disagree": 0}, "mean_difference": -0.313, "mean_absolute_difference_as_percent_of_the_mean_size": 32.8, "mean_absolute_difference_in_changes_between_members_as_percent_of_their_mean_size": 6.3}, "rev-vdW-DF2 against r²SCAN+rVV10": {"on_each_member's_sign": {"agree": 2, "disagree": 0, "too_close_to_tell": 1}, "on_each_pair's_order": {"agree": 3, "disagree": 0}, "mean_difference": -0.683, "mean_absolute_difference_as_percent_of_the_mean_size": 71.4, "mean_absolute_difference_in_changes_between_members_as_percent_of_their_mean_size": 6.8}, "ωB97M-V against r²SCAN+rVV10": {"on_each_member's_sign": {"agree": 3, "disagree": 0}, "on_each_pair's_order": {"agree": 3, "disagree": 0}, "mean_difference": -0.2, "mean_absolute_difference_as_percent_of_the_mean_size": 20.9, "mean_absolute_difference_in_changes_between_members_as_percent_of_their_mean_size": 0.0}, "RPBE against r²SCAN+rVV10": {"on_each_member's_sign": {"agree": 1, "disagree": 2}, "on_each_pair's_order": {"agree": 3, "disagree": 0}, "mean_difference": -1.86, "mean_absolute_difference_as_percent_of_the_mean_size": 194.1, "mean_absolute_difference_in_changes_between_members_as_percent_of_their_mean_size": 9.5}}}]}